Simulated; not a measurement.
{"fragment": "CH3NH", "formula": "CH4N", "face": "NiAl(110)", "about": "Part of a network of reactions for the thermal atomic layer deposition of NiAl on itself. The slab was cut from the crystal at rev-vdW-DF2's lattice (a = 2.881 Å), and is 6.2 Å thick, with its lowest 50% of atoms held and Al and Ni outermost. In rev-vdW-DF2 it had the lowest surface energy of 8 endings of 5 low-index faces that aren't polar, each in its smallest cell, at chemical potentials midway between those of the film's equilibria with its two neighbouring solids. In rev-vdW-DF2's tests of this slab with Cl, CO and an adatom, a finer k-mesh than the energies' moved an energy of adsorption by up to 0.02 eV (1.2%), a wider cell (where the site was the same) by 0.01 eV (1.1%), and more held layers by 0.04 eV (2.9%), where the percentages are of those energies' mean size.", "method": "Plane-wave PAW DFT. rev-vdW-DF2 made the structures and vibrations, from starts that learned potentials proposed, and r²SCAN+rVV10, optB88-vdW and RPBE are single points on those structures. optB88-vdW is close kin to rev-vdW-DF2, so their agreement shows little, and RPBE has no dispersion, so it binds large fragments too weakly. A star marks what is adsorbed. Each fragment is alone in its cell on a clean face, where a film that grows is crowded and rough. Energies are electronic, with no zero-point energy unless they say so. The slab is Al32Ni32, with its lowest 32 atoms held, in a cell of 0.94 nm² by 22.5 Å, with a dipole correction. Its k-mesh is 2×2 shifted for structures and 3×3 for energies, which are extrapolated from a Gaussian smearing of 0.2 eV. Each energy had a search for lower electronic states. rev-vdW-DF2's also tested for a magnet, and the other methods have spin only where it found one. Free molecules and solids were relaxed in rev-vdW-DF2 too, in cells and meshes of their own, and each method has one cutoff for them and the slab. Atoms count as bonded within 1.22 times the sum of their covalent radii plus 0.1 Å, and hollows of different stacking aren't told apart. Wavenumbers are with the slab held still, so by the reduced mass the stretch of a bond to one of its atoms is too low, by up to about half where that atom is much the lighter.", "search": "The learned potential PET-MAD relaxed 40 starts, which were made by docking it at random sites. It then tried 16 changes to the lowest. Another learned potential relaxed 96 more starts. DFT relaxed 3 of the proposed structures.", "known_errors": ["Against 9 binding energies of H, O and small molecules on Ru, Rh and Ir, derived from measurements, the mean absolute error was 0.33 eV (29% of the mean size) in rev-vdW-DF2, 0.49 (43%) in r²SCAN+rVV10, 0.33 (29%) in optB88-vdW and 0.29 (25%) in RPBE. In rev-vdW-DF2, all of them were too strong. RPBE's error is mostly that of NH₃ and two alkanes, which it binds too weakly or not at all. In rev-vdW-DF2, 7 differences between them of over 0.2 eV (0.61 on average) were 25% off, and 100% had the right sign. So rev-vdW-DF2 missed our pass mark (0.2 eV and 25%, with differences under 50% off and 85% right in sign). Trends between faces are barely tested. No measured case had a halogen, a precursor or a large ligand, or was on Mo or a compound.", "A random 75 early fragments were searched again, about three times as hard and from another seed. In rev-vdW-DF2 that found a state over 0.1 eV lower (3% of a mean formation energy) in 6 of them, by at most 0.8 eV. The larger ones among them had had about 50 to 65 starts on PET-MAD, where later ones have 112."], "formation_energy_eV": {"reaction": "CH4(g) + NH3(g) → CH3NH* + 1.5 H2(g)", "rev-vdW-DF2": 0.49, "r²SCAN+rVV10": 0.52, "optB88-vdW": 0.42, "RPBE": 1.27, "range": "0.85 eV, 126% of their mean size (0.10 eV without RPBE)", "signs": "agree"}, "in_rev-vdW-DF2": {"bonded": "N to 1 Al and 1 Ni", "bonds_to_the_slab_Å": {"N5–Al(s)": [1.93], "N5–Ni(s)": [2.06]}, "own_bonds_Å": {"C1–H2": 1.1, "C1–H3": 1.1, "C1–H4": 1.1, "C1–N5": 1.48, "N5–H6": 1.03}, "bader_charge_e": -0.66, "bader_charges_e": {"C1": 0.32, "H2": 0.01, "H3": -0.01, "H4": 0.01, "N5": -1.33, "H6": 0.34}, "work_function_eV": {"clean": 4.89, "with_it": 4.36}, "d_band_centre_of_the_bonded_atoms_when_clean_eV": -1.53, "largest_move_of_a_slab_atom_Å": 0.18, "wavenumbers_cm-1": "102 127 186 256 328 429 742 1003 1029 1095 1316 1394 1423 1445 2903 2963 2985 3340", "poses_and_their_eV_above_it_on_the_structures_mesh": [["N to 1 Al and 1 Ni", 0.0], ["N to 2 Al", 0.02], ["N to 1 Al and 1 Ni", 0.04]], "structure_Å": "C1 0.00 0.00 2.69; H2 1.01 -0.03 3.12; H3 -0.21 1.04 2.38; H4 -0.73 -0.26 3.47; N5 -0.12 -0.91 1.54; H6 -0.06 -1.87 1.88; Al(s) -1.41 -0.77 0.11; Ni(s) 1.19 -0.80 -0.05"}, "run_times": ["a search for a fragment's poses with the learned potential PET-MAD (70 atoms): 137 s on 16 vCPUs (AMD EPYC).", "relaxations with a learned potential, and not DFT (70 atoms): 13 s on one shared H100.", "rev-vdW-DF2 relaxation of a slab, 4 runs (64 to 70 atoms): 23 to 42 s each on 16 vCPUs (AMD EPYC).", "rev-vdW-DF2 single point on a slab, with a search for lower electronic states, 4 runs (64 to 70 atoms): 11 to 188 s each on 16 vCPUs (AMD EPYC).", "r²SCAN+rVV10 single point on a slab, with a search for lower electronic states, 2 runs (64 to 70 atoms): 71 to 77 s each on 16 vCPUs (AMD EPYC).", "optB88-vdW single point on a slab, with a search for lower electronic states, 2 runs (64 to 70 atoms): 18 to 28 s each on 16 vCPUs (AMD EPYC).", "RPBE single point on a slab, with a search for lower electronic states, 2 runs (64 to 70 atoms): 17 to 19 s each on 16 vCPUs (AMD EPYC).", "rev-vdW-DF2 force constants of an adsorbate by finite differences in the DFT code (70 atoms): 240 s on 16 vCPUs (AMD EPYC)."]}